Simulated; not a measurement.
{"formula": "LaAu2Sn", "space_group": "P6_3/mmc", "property": "Mössbauer parameters", "of": {"nucleus": "119Sn"}, "method": {"name": "r²SCAN", "program": "dft", "known_error": "In our tests its isomer shifts missed 27 measured ones by 0.12 mm/s on average, and its splittings were typically a quarter off, and too large for tin(II)."}, "notes": ["The parameters are for atoms at rest. Velocities are for the γ ray of 23.87 keV. The splitting has the sign of eQVzz, for the excited level's tabulated quadrupole moment Q of −132 mb (Stone, IAEA, INDC(NDS)-0833, 2021).", "The isomer shift is against CaSnO₃ or SnO₂, from the density at the nucleus by a straight line that is fitted to the measured shifts of 27 sites. How well it ranks similar crystals hasn't been tested.", "Spin–orbit coupling is left out, which can move the gradients at and beside Au and Sn. In our tests it moved some heavy elements' by next to nothing, and Bi's in Bi₂Se₃ by over half."], "structure": {"cell": {"a": 4.76, "c": 9.847}, "sites": [["La", "2c", "1/3", "2/3", 0.25], ["Au", "4f", "1/3", "2/3", 0.5975], ["Sn", "2a", 0, 0, 0]], "relaxed_in": "r²SCAN", "starting_structure": "a calculated one from the Open Quantum Materials Database"}, "values": {"sites": {"Sn": {"isomer_shift_mm_per_s": 1.9, "quadrupole_splitting_mm_per_s": 0.74, "Vzz_1e21_V_per_m2": -8.95, "asymmetry": 0, "Vzz_axis": "along c"}}}, "ground_state": {"method": "r²SCAN", "program": "dft", "energy_above_hull_meV_per_atom": 1, "magnetic_order": "none"}, "notes_on_the_results": {"notes": ["By Löwdin's projections, Sn's valence shell holds 1.54 s and 3.11 p electrons, of which the p orbital along the axis of Vzz holds 1.09 electrons, and the two across it 1.01 each on average. These counts move charge from anions to cations, so they compare only between sites with like neighbours, and to about 0.03 electron. In our tests an imbalance of under 0.2 electron followed the gradient poorly. In a few test crystals an s electron was worth about +3.6 mm/s of shift, and a p electron −0.4."]}, "run_times": {"this_property": ["r²SCAN single point with electric field gradients (8 atoms, 2,601 k-points): 13 s on 16 vCPUs (AMD EPYC).", "r²SCAN single point with electric field gradients (8 atoms, 1,372 k-points): 22 s on 4 vCPUs (AMD EPYC).", "r²SCAN single point (8 atoms, 605 k-points): 19 s on 4 vCPUs (AMD EPYC).", "Together these used 6.2 vCPU-minutes."]}}